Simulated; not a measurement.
{"formula": "MgV2I6", "space_group": "C2/m", "property": "relaxed structure and formation energy", "method": {"name": "r²SCAN+U+rVV10 (U = 1 eV on V)", "program": "our DFT code", "known_error": "On oxides and halides with a U in our tests, it missed measured formation enthalpies by 0.03 eV per atom and volumes by 2% on average. Its competing phases and elements may have used any of our builds. Put on one zero, their energies agreed within 0.13 meV per atom in nine of ten, but about one magnetic run in fifty ended in another state."}, "notes": ["A learned potential took the relaxation's first steps, and DFT finished it. No distortion of lower symmetry was looked for, except any that an order of spins or orbitals brings, so the crystal may be unstable against one.", "The values with spin–orbit coupling rest on a further run, with no atom moved and the spins started along c. All the others leave it out. In our tests on six compounds, our DFT code and VASP differed by 0.01 eV per atom on average in the coupling's effect on the formation energy.", "The hull is built from a list of measured and predicted phases of these elements, in the same method. Most of those were relaxed by a learned potential and then loosely by DFT, which in a few left the potential's cell as it was.", "The energies of the metals with a U, and of O₂, F₂ and Cl₂, each have a shift that is fitted to measured formation enthalpies.", "A label such as I1 counts that element's sites, in the structure's order.", "The formation energy is relative to hcp Mg, V's fitted energy and solid I₂.", "Our list of phases has no other structure of this formula, so none was compared.", "Its gap is called direct or indirect in the zone of the magnetic cell, which is twice as large as the crystal's primitive cell and folds its bands.", "In our tests on five chlorides and bromides, the gap in r²SCAN with a U was up to 1.5 eV too narrow.", "r²SCAN+U+rVV10 can choose the wrong magnetic order, or give one to a crystal that really has none."], "structure": {"cell": {"a": 18.047, "b": 4.116, "c": 8.313, "beta": 104.12}, "sites": [["Mg", "2a", 0, 0, 0], ["V", "4i", 0.3335, 0, 0.6668], ["I", "4i", 0.1662, 0, 0.0925], ["I", "4i", 0.1699, 0, 0.5748], ["I", "4i", 0.4974, 0, 0.7512]], "relaxed_in": "r²SCAN+U+rVV10 (U = 1 eV on V)", "before_relaxation": {"source": "a calculated one from the Alexandria database", "space_group": "C2/m", "cell": {"a": 19.207, "b": 4.143, "c": 8.954, "beta": 109.41}, "sites": [["Mg", "2a", 0, 0, 0], ["V", "4i", 0.3331, 0, 0.667], ["I", "4i", 0.162, 0, 0.1105], ["I", "4i", 0.1763, 0, 0.5573], ["I", "4i", 0.4905, 0, 0.762]]}}, "values": {"formation_energy_eV_per_atom": -0.924, "energy_above_hull_meV_per_atom": 0, "band_gap_eV": 2.79, "gap_is_direct": true, "least_direct_gap_eV": 2.79, "density_g_per_cm3": 4.92, "volume_Å3_per_atom": 33.27, "magnetic_order": "antiferromagnetic", "kind_of_order_is_decided_in_this_method": true, "net_moment_μB_per_formula_unit": 0.0, "formation_energy_with_spin_orbit_eV_per_atom": -0.905, "band_gap_with_spin_orbit_eV": 2.76, "dimensions_of_bonding": 2, "is_polar": false, "nearest_neighbours_Å": {"V–I": 2.86, "Mg–I": 2.91}, "neighbours": {"Mg": "6 I at 2.91 Å [MgI₆ octahedron]", "V": "6 I (1 at 2.86 and 5 at 2.87 Å) [VI₆ octahedron]", "I1": "2 V at 2.87 Å and 1 Mg at 2.91 Å", "I2": "3 V (1 at 2.86 and 2 at 2.87 Å)", "I3": "1 V at 2.87 Å and 2 Mg at 2.91 Å"}, "lowest_mixture_of_other_formulas": [{"formula": "VI2", "space_group": "P-3m1", "share_of_atoms": 0.5, "formation_energy_eV_per_atom": -0.774, "structure_is_from": "the Materials Project"}, {"formula": "Mg2VI6", "space_group": "P-31m", "share_of_atoms": 0.5, "formation_energy_eV_per_atom": -1.074, "structure_is_by_analogy": true}], "energy_above_that_mixture_meV_per_atom": 0}, "notes_on_the_results": {"notes": ["Through its 6 I, Mg shares edges with 2 Mg and 4 V. Through its 6 I, V shares edges with 2 Mg and 4 V.", "The strongest bonds, judged by their lengths, form layers, and the shortest contact between those is I–I at 4.20 Å.", "Occupations of the d shells' natural orbitals, out of 1 for each spin, with U = 1 eV on V: V, majority 0.99 × 3, 0.20 × 2 and minority 0.14 × 2, 0.03 × 3."]}, "run_times": {"relaxation_and_ground_state": ["The learned potential PET-OMat, first guess at the structure, which DFT may not use (9 atoms): 11 s on 4 vCPUs (AMD EPYC).", "Our DFT code, r²SCAN+U+rVV10 single point, 6 runs (9 atoms): from 8 s (36 k-points, light settings) to 26 s (36 k-points, spin-polarised) on 4 vCPUs (Intel Xeon), summing to 1.8 min.", "Our DFT code, r²SCAN+U+rVV10 single point, 18 runs (spin-polarised, light settings): from 5 s (18 atoms, 18 k-points) to 30 s (18 atoms, 60 k-points) on 16 vCPUs, summing to 4.2 min.", "Our DFT code, r²SCAN+U+rVV10 relaxation, 5 runs (spin-polarised): from 12 s (9 atoms, 36 k-points, 3 steps) to 31 s (18 atoms, 72 k-points, 2 steps) on 16 vCPUs (Intel Xeon), summing to 89 s.", "Our DFT code, r²SCAN+U+rVV10 single point with band energies, 4 runs (18 atoms, spin-polarised): from 17 s (15 k-points, bands at 15 k-points) to 79 s (72 k-points, bands at 55 k-points) on 16 vCPUs, summing to 3.6 min.", "Our DFT code, r²SCAN+U+rVV10+SOC single point with band energies (18 atoms, 15 k-points, bands at 15 k-points): 31 s on 16 vCPUs (AMD EPYC).", "Together these used 2.7 vCPU-hours."]}}